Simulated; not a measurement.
{"formula": "Hf3Pt12In", "space_group": "P4/mmm", "property": "plasma frequency and Fermi velocity", "method": {"name": "r²SCAN", "program": "The DFT code and BoltzTraP2 26.3.1", "known_error": "In our tests on 28 metals, its plasma frequencies missed the measured ones by 13% in the median and were mostly too high, most of all in the magnets Fe and FeSn, at 1.7 and 2.6 times the measured."}, "notes": ["BoltzTraP2 interpolated the bands from 207 irreducible k-points. The sums over the Fermi surface are at 300 K, without spin–orbit coupling. The plasma frequency is Drude's, unscreened. All electrons are taken to have one mean free path λ, which isn't calculated. Correlations that make electrons heavier are left out."], "structure": {"cell": {"a": 4.01, "c": 16.026}, "sites": [["Hf", "1a", 0, 0, 0], ["Hf", "2g", 0, 0, 0.2517], ["Pt", "1c", 0.5, 0.5, 0], ["Pt", "1d", 0.5, 0.5, 0.5], ["Pt", "2h", 0.5, 0.5, 0.2482], ["Pt", "4i", 0, 0.5, 0.1241], ["Pt", "4i", 0, 0.5, 0.3713], ["In", "1b", 0, 0, 0.5]], "relaxed_in": "r²SCAN", "starting_structure": "a calculated one from the Alexandria database"}, "values": {"plasma_frequency_eV": 2.51, "rms_fermi_velocity_1e5_m_per_s": 3.71, "resistivity_times_mean_free_path_1e-16_ohm_m2": 31.3, "lowest_plasma_frequency_eV": 2.25, "highest_plasma_frequency_eV": 2.62, "resistivity_times_mean_free_path_along_best_axis_1e-16_ohm_m2": 28.7, "resistivity_times_mean_free_path_along_worst_axis_1e-16_ohm_m2": 38.2}, "ground_state": {"method": "r²SCAN", "program": "dft", "energy_above_hull_meV_per_atom": 0, "magnetic_order": "none"}, "notes_on_the_results": {"notes": ["The plasma frequency is 2.62 eV in the ab plane and 2.25 along c, with a root mean square of 2.51. On their own k-mesh, these sums have 0.28 states per eV and atom at the Fermi level.", "The resistivity times λ is 28.7 × 10⁻¹⁶ Ω m² in the ab plane and 38.2 along c, with a harmonic mean of 31.3."]}, "run_times": {"this_property": ["r²SCAN single point with band energies, 5 runs (16 atoms, 196 k-points): from 10 s (bands at 40 k-points) to 41 s (bands at 320 k-points) on 16 vCPUs (AMD EPYC), summing to 2.1 min.", "BoltzTraP2, band interpolation and Boltzmann transport, 3 runs (16 atoms): from 5 s (10 bands, 40 irreducible k-points) to 6 s (11 bands, 207 irreducible k-points) on 4 vCPUs, summing to 16 s.", "Together these used 35 vCPU-minutes."]}}